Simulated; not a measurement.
{"material": "amorphous Co₆₃Ti₁₄Ta₁₂Fe₁₁", "nominal_atomic_percent": {"Co": 63.0, "Fe": 11.0, "Ta": 12.0, "Ti": 14.0}, "how_its_cells_were_made": "The learned potential PET-OMat-S 1.0 cooled 4 melts of about 100 atoms (starting temperature 1900 to 2100 K) at 15 to 49 K/ps, with its pressure corrected to DFT's, to 45% of their starting temperature, and then to 300 K in a few ps. VASP, in r²SCAN at one k-point, with collinear spin from a ferromagnetic start, then relaxed each glass's atoms and volume at 0 K. So fast a quench leaves more disorder than a real glass has, and the composition may really crystallise or unmix.", "cell": "Number 2 of 4. One cell's values scatter about the glass's.", "atoms_in_the_cell": {"Co": 64, "Fe": 11, "Ta": 12, "Ti": 14}, "structure": {"method": "A learned potential's quench, relaxed in r²SCAN by VASP.", "cubic_cell_side_angstrom": 10.797, "positions_angstrom": {"Co": [[6.49, 3.01, 4.39], [1.35, 3.52, 8.01], [4.47, 6.69, 10.55], [3.95, 4.68, 0.91], [7.15, 3.03, 6.69], [0.57, 4.25, 6.04], [8.76, 4.34, 5.29], [9.32, 5.77, 3.25], [0.81, 9.66, 10.1], [6.9, 9.92, 2.39], [7.71, 5.24, 7.42], [9.59, 9.73, 8.6], [3.29, 4.54, 6.7], [3.78, 6.65, 5.54], [9.58, 6.95, 1.2], [7.02, 5.21, 3.62], [7.91, 9.44, 6.8], [1.58, 6.36, 7.23], [4.85, 8.84, 2.67], [2.85, 10.22, 8.73], [7.93, 5.16, 1.44], [4.02, 2.25, 3.63], [2.0, 6.1, 0.48], [2.58, 0.71, 10.67], [7.52, 10.7, 0.34], [9.69, 9.68, 2.04], [7.68, 3.23, 9.04], [6.44, 9.14, 4.8], [7.36, 7.04, 0.03], [6.26, 4.65, 10.62], [8.4, 7.43, 8.1], [10.0, 5.8, 7.3], [5.96, 5.2, 5.89], [5.1, 0.5, 1.54], [4.41, 2.72, 10.31], [9.83, 0.45, 0.15], [7.56, 1.31, 2.47], [1.2, 1.1, 6.8], [3.17, 10.75, 2.9], [5.83, 1.65, 8.3], [8.96, 8.85, 10.76], [0.11, 3.98, 3.67], [1.98, 8.73, 2.92], [6.54, 1.92, 10.68], [1.61, 7.81, 5.1], [7.14, 0.73, 6.32], [3.07, 4.95, 9.31], [3.21, 2.07, 1.51], [10.69, 2.08, 5.07], [3.13, 0.47, 5.39], [8.58, 3.49, 3.0], [0.66, 5.29, 9.46], [1.54, 1.63, 3.29], [10.2, 8.1, 3.64], [2.29, 7.61, 9.26], [5.8, 8.72, 0.5], [3.24, 8.45, 7.03], [6.25, 6.52, 8.9], [4.86, 2.47, 6.08], [0.78, 8.07, 1.02], [9.94, 1.26, 2.85], [0.48, 2.23, 1.22], [5.69, 6.1, 1.81], [10.21, 3.07, 9.82]], "Fe": [[10.66, 6.24, 5.1], [0.85, 6.41, 2.79], [4.08, 6.4, 7.92], [4.58, 8.54, 9.06], [3.78, 8.99, 4.75], [8.47, 1.91, 4.82], [10.04, 8.39, 6.29], [9.77, 0.31, 6.66], [5.59, 7.06, 4.1], [1.01, 10.68, 1.58], [2.06, 5.39, 4.64]], "Ta": [[0.8, 10.33, 4.55], [4.95, 10.48, 7.0], [5.37, 4.09, 8.25], [3.14, 9.07, 0.53], [8.63, 10.08, 4.32], [5.58, 0.5, 4.14], [8.17, 6.94, 5.33], [5.78, 3.19, 1.93], [8.82, 5.24, 9.7], [5.87, 7.77, 6.72], [9.66, 3.02, 7.39], [3.27, 1.94, 8.1]], "Ti": [[10.59, 7.52, 9.28], [10.59, 4.69, 1.11], [1.93, 3.28, 10.46], [0.51, 1.04, 9.09], [4.94, 0.16, 9.92], [1.09, 9.44, 7.38], [2.24, 4.03, 2.46], [8.59, 2.67, 0.64], [8.24, 0.97, 8.83], [7.02, 9.16, 9.08], [3.38, 6.76, 2.62], [7.63, 7.73, 2.53], [2.38, 2.8, 5.29], [4.46, 4.55, 4.17]]}}, "density": {"method": "The volume that VASP's r²SCAN gave after the learned potential's quench.", "known_error": "Against 31 measured amorphous metals it was 3% high on average, and its root-mean-square error in a change was 9%.", "g_per_cm3": 9.54}}